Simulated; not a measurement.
{"formula": "Na2Ce2USe6", "space_group": "C2/m", "property": "relaxed structure and formation energy", "method": {"name": "r²SCAN+rVV10", "program": "dft", "known_error": "On compounds of Pa to Cm in our tests, with or without rVV10, it missed over 50 measured formation enthalpies by 0.07 to 0.08 eV per atom and 147 volumes by 2.2% on average. Its competing phases and elements may have used any of our builds. Put on one zero, their energies agreed within 0.13 meV per atom in nine of ten, but about one magnetic run in fifty ended in another state."}, "notes": ["A learned potential took the relaxation's first steps, and DFT finished it. No distortion of lower symmetry was looked for, except any that an order of spins or orbitals brings, so the crystal may be unstable against one.", "The values with spin–orbit coupling rest on a further run, with no atom moved and the spins started along c. All the others leave it out. With Pa to Cm we haven't tested the coupling's effect on the formation energy against measurement, and it can differ much between functionals and between programs.", "The hull is built from a list of measured and predicted phases of these elements, in the same method. Most of those were relaxed by a learned potential and then loosely by DFT, which in a few left the potential's cell as it was.", "In our tests the cohesive energies of Th to Cm missed by up to 1 eV per atom.", "A label such as Se1 counts that element's sites, in the structure's order.", "The formation energy is relative to bcc Na, fcc Ce, α-U and trigonal Se.", "Our list of phases has no other structure of this formula, so none was compared.", "r²SCAN leaves the 4f electron of trivalent Ce at the Fermi level, which can make an insulator a metal. A partly filled 4f shell has several states in r²SCAN, and a calculation can end in one that is up to 0.1 eV per atom above the lowest.", "A partly filled 5f shell has several states in r²SCAN, and a calculation can end in one that is up to 0.1 eV per atom above the lowest, with another gap and another ranking of the magnetic orders.", "The moments on uranium are the spins alone, without the orbital moment, which opposes the spin and is usually as large or larger. The real moments on uranium, and their order, may be quite different, or they may vanish.", "Uranium has no stable isotope, so this crystal is radioactive.", "r²SCAN+rVV10 can choose the wrong magnetic order, or give one to a crystal that really has none.", "The moment on Ce is the spin alone, without the orbital moment, which opposes the spin and is usually larger."], "caution": "Some of these results are doubtful; see the notes after them.", "structure": {"cell": {"a": 7.438, "b": 12.79, "c": 7.185, "beta": 110.12}, "sites": [["Na", "4g", 0, 0.17, 0], ["Ce", "4h", 0, 0.3345, 0.5], ["U", "2c", 0, 0, 0.5], ["Se", "4i", 0.2379, 0, 0.2658], ["Se", "8j", 0.2376, 0.1626, 0.7344]], "relaxed_in": "r²SCAN+rVV10", "before_relaxation": {"source": "a calculated one from the Alexandria database", "space_group": "C2/m", "cell": {"a": 7.393, "b": 12.706, "c": 7.386, "beta": 109.32}, "sites": [["Na", "4g", 0, 0.1687, 0], ["Ce", "4h", 0, 0.3348, 0.5], ["U", "2c", 0, 0, 0.5], ["Se", "4i", 0.2449, 0, 0.2716], ["Se", "8j", 0.2366, 0.1639, 0.7273]]}}, "values": {"formation_energy_eV_per_atom": -1.801, "energy_above_hull_meV_per_atom": 48, "cohesive_energy_eV_per_atom": 4.82, "band_gap_eV": 0.25, "gap_is_direct": false, "least_direct_gap_eV": 0.29, "density_g_per_cm3": 5.37, "volume_Å3_per_atom": 29.17, "magnetic_order": "ferrimagnetic", "kind_of_order_is_decided_in_this_method": false, "net_moment_μB_per_formula_unit": 2.0, "formation_energy_with_spin_orbit_eV_per_atom": -1.801, "band_gap_with_spin_orbit_eV": 0.25, "dimensions_of_bonding": 3, "is_polar": false, "nearest_neighbours_Å": {"U–Se": 2.83, "Ce–Se": 2.96, "Na–Se": 3.02}, "neighbours": {"Na": "6 Se (2 at 3.02, 2 at 3.03 and 2 at 3.08 Å) [NaSe₆ octahedron, angles 85 to 92°]", "Ce": "6 Se (2 at 2.96 and 4 at 2.98 Å) [CeSe₆ octahedron, angles 83 to 96°]", "U": "6 Se (2 at 2.83 and 4 at 2.87 Å) [USe₆ octahedron]", "Se1": "1 U at 2.83 Å, 2 Ce at 2.98 Å and 2 Na at 3.03 Å", "Se2": "1 U at 2.87 Å, 2 Ce at 2.96 and 2.98 Å and 2 Na at 3.02 and 3.08 Å"}, "lowest_mixture_of_other_formulas": [{"formula": "Ce2USe5", "space_group": "Pnma", "share_of_atoms": 0.364, "formation_energy_eV_per_atom": -1.998, "structure_is_from": "the Materials Project"}, {"formula": "NaCeSe2", "space_group": "R-3m", "share_of_atoms": 0.364, "formation_energy_eV_per_atom": -1.948, "structure_is_from": "the Materials Project"}, {"formula": "Na2USe3", "space_group": "C2/m", "share_of_atoms": 0.273, "formation_energy_eV_per_atom": -1.519, "structure_is_by_analogy": true}], "energy_above_that_mixture_meV_per_atom": 48}, "notes_on_the_results": {"notes": ["Through its 6 Se, Na shares edges with 3 Na, 4 Ce and 2 U, and corners with 4 Ce and 2 U. Through its 6 Se, Ce shares edges with 4 Na, 3 Ce and 3 U, and corners with 4 Na. Through its 6 Se, U shares edges with 4 Na and 6 Ce, and corners with 4 Na.", "The magnetic order is undecided, since the lowest states are too close to rank with confidence.", "A distortion to a lower symmetry strains the crystal by up to 0.2%, which is averaged out in the structure that is given.", "The band gap runs from the top of the valence bands at Γ in the minority spin to the bottom of the conduction bands at the zone-boundary point k = (0, 1, 0.5) in the other. The least direct gap within one spin lies at the zone-boundary point k = (0, 1, 0.5). r²SCAN puts the filled 5f levels of uranium too high and the empty ones too low, so the real gap may be much wider than r²SCAN's. Here k is in the reciprocal axes of the conventional cell.", "Spin–orbit coupling changes the gap by at most a third, and on average narrows the direct gaps by under a third of the least one, so the bands are taken not to be inverted by it."]}, "run_times": {"relaxation_and_ground_state": ["The learned potential PET-OMat, first guess at the structure, which DFT may not use (11 atoms): 9 s on 4 vCPUs (AMD EPYC).", "r²SCAN+rVV10 single point, 6 runs (11 atoms, spin-polarised): from 4.2 min (30 k-points) to 9.3 min (48 k-points, light settings) on 4 vCPUs (Intel Xeon), summing to 40 min.", "r²SCAN+rVV10 single point, 9 runs (spin-polarised): from 25 s to 5.6 min (both of those: 22 atoms, 18 k-points, light settings) on 16 vCPUs, summing to 22 min.", "r²SCAN+rVV10 relaxation (11 atoms, 5×5×5 k-mesh, spin-polarised, 6 steps): 5.7 min on 16 vCPUs (Intel Xeon).", "r²SCAN+rVV10 relaxation, 4 runs (22 atoms, spin-polarised): from 24 min to 40 min (both of those: 32 k-points, 4 steps) on 32 vCPUs (Intel Xeon), summing to 2.4 h.", "r²SCAN+rVV10 single point (11 atoms, 36 k-points, light settings): 17 s on 4 vCPUs (Intel Xeon).", "r²SCAN+rVV10 single point, 15 runs (spin-polarised): from 12 s (22 atoms, 24 k-points, light settings) to 3.0 min (22 atoms, 80 k-points) on 16 vCPUs, summing to 17 min.", "r²SCAN+rVV10 relaxation, with its SCF unconverged, 4 runs (22 atoms, spin-polarised): from 7.9 min to 15 min (both of those: 32 k-points) on 16 vCPUs (Intel Xeon), summing to 41 min.", "r²SCAN+rVV10 single point with band energies, 3 runs (11 atoms, spin-polarised): from 18 s (48 k-points, bands at 16 k-points) to 2.3 min (150 k-points, bands at 82 k-points) on 16 vCPUs, summing to 4.5 min.", "r²SCAN+rVV10+SOC single point with band energies, 2 runs (11 atoms, 48 k-points): 3.2 min (bands at 16 k-points) and 3.8 min (with a search for the band edges over many further k-points) on 16 vCPUs (Intel Xeon).", "Together these used 104 vCPU-hours."]}}